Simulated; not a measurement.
{"formula": "BaZn3Sn3", "space_group": "R-3m", "property": "Bader charges", "method": {"name": "r²SCAN, with Bader's analysis of the density", "program": "our DFT code", "known_error": "In our tests on over 100 crystals, our DFT code's and VASP's mean charges of an element differed by 0.01 e in the median, and by about 0.3 e at most, in perchlorates, where our DFT code's match a calculation with all the electrons."}, "notes": ["A Bader charge is not an oxidation state: in a salt it's usually smaller, and in an alloy it also counts how the atoms share the space.", "Our own script averages the atoms' charges, and gives any maximum of the density on a bond between two like atoms of a non-metal or metalloid to those atoms.", "Electrons between the atoms, as in an electride, count as an atom's unless the density has a maximum there.", "The values leave out spin–orbit coupling.", "The remaining notes are on the crystal's structure and ground state.", "r²SCAN puts grey tin, the reference for Sn, about 0.1 eV per atom too far below white tin, the metal (against the real difference in Mehl et al., arXiv:2010.07168). So a metal's formation energy can be about 0.1 eV too high for each Sn atom, as our fit to measured intermetallics also finds, with a wide scatter. That changes its energy above the hull only where elemental Sn is a competing phase."], "values": {"mean_charges_e": {"Ba": 1.23, "Zn": -0.05, "Sn": -0.36}, "mean_basin_volumes_Å3": {"Ba": 29.7, "Zn": 17.0, "Sn": 34.2}}, "structure": {"cell": {"a": 6.792, "c": 27.568}, "sites": [["Ba", "6c", 0, 0, 0.1997], ["Zn", "18h", 0.1258, 0.8742, 0.6837], ["Sn", "18h", 0.1552, 0.8448, 0.0821]], "relaxed_in": "r²SCAN", "starting_structure": "a calculated one from the Alexandria database"}, "ground_state": {"method": "r²SCAN", "program": "our DFT code", "energy_above_hull_meV_per_atom": 125, "magnetic_order": "none"}, "notes_on_the_results": {"notes": ["The remaining notes are on the crystal's structure and ground state.", "The crystal's relaxation began in space group R-3 with 14 atoms in the primitive cell, and ended within 0.03 Å of the higher symmetry of space group R-3m."]}, "run_times": {"this_property": ["Our DFT code, r²SCAN single point with Bader charges (14 atoms, 256 k-points): 19 s on 16 vCPUs (Intel Xeon)."]}}